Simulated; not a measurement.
{"formula": "PbPdF4", "space_group": "I4/mcm", "property": "electric field gradients and quadrupole couplings", "method": {"name": "r²SCAN", "program": "dft", "known_error": "In our tests on 74 crystals, 83 quadrupole couplings of various elements lay typically 10% from the measured ones, and within 25% four times in five, though small ones can be far off."}, "notes": ["The gradients are for atoms at rest. Vzz is the tensor's principal value of largest size.", "Spin–orbit coupling is left out, which can move the gradients at and beside Pb. In our tests it moved some heavy elements' by next to nothing, and Bi's in Bi₂Se₃ by over half.", "We haven't compared a gradient at Pb with measurement, so the known error doesn't cover it.", "The remaining notes are on the crystal's structure and ground state.", "Without spin–orbit coupling, the gap in r²SCAN of a compound of Pb, Bi or Po can be far wider than the real one, as it is in PbTe and Bi₂Te₃.", "With spin–orbit coupling a gap in r²SCAN is usually too narrow, so it needn't be nearer the real one than the gap without."], "values": {"sites": {"Pb": {"Vzz_1e21_V_per_m2": 8.84, "asymmetry": 0.0}, "Pd": {"Vzz_1e21_V_per_m2": null}, "F": {"Vzz_1e21_V_per_m2": 12.8, "asymmetry": 0.45, "Vzz_axis": "towards a neighbouring Pd"}}}, "structure": {"cell": {"a": 5.897, "c": 10.783}, "sites": [["Pb", "4a", 0, 0, 0.25], ["Pd", "4d", 0, 0.5, 0], ["F", "16l", 0.1686, 0.6686, 0.1301]], "relaxed_in": "r²SCAN", "starting_structure": "a calculated one from the Materials Project"}, "ground_state": {"method": "r²SCAN", "program": "dft", "energy_above_hull_meV_per_atom": 0, "magnetic_order": "none"}, "notes_on_the_results": {"notes": ["In 10²¹ V/m², Vzz comes out as −32.4 (asymmetry 0.01) at Pd. That isn't given as a value, since it's what is left of large parts that cancel, on which our codes have disagreed.", "By Löwdin's projections, F's p orbital along the axis of Vzz holds 1.75 electrons, and the two across it 1.93 each on average. These counts move charge from anions to cations, so they compare only between sites with like neighbours, and to about 0.03 electron. In our tests an imbalance of under 0.2 electron followed the gradient poorly."]}, "run_times": {"this_property": ["r²SCAN single point with electric field gradients (12 atoms, 200 k-points): 8 s on 4 vCPUs (AMD EPYC).", "r²SCAN single point (12 atoms, 200 k-points): 11 s on 4 vCPUs (AMD EPYC).", "Together these used 76 vCPU-seconds."]}}